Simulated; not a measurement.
{"formula": "Cu2Al2Te3Se", "space_group": "C2", "property": "band gap under pressure", "method": {"name": "r²SCAN+rVV10, from cells of slightly less and more volume with the shape and atoms relaxed, at 0 K", "program": "dft", "known_error": "In our tests of r²SCAN on nine mostly stiff crystals without moments, the gap's dE/d ln V was on average 1.0 eV from the measured one and its dE/dP 7 meV per GPa, though a soft crystal's error per GPa can be many times that."}, "notes": ["The slopes leave out spin–orbit coupling, which can change them.", "The remaining notes are on the crystal's structure and ground state.", "r²SCAN+rVV10 puts Cu's and Ag's filled d levels too high, so such a compound's gap is typically 0.6 to 1.1 eV too narrow, and can close."], "caution": "Some of these results are doubtful; see the notes after them.", "values": {"gap_slope_with_pressure_meV_per_GPa": null, "gap_slope_with_log_volume_eV": null, "least_direct_gap_slope_with_log_volume_eV": null, "hydrostatic_bulk_modulus_GPa": 62.1}, "structure": {"cell": {"a": 13.076, "b": 5.901, "c": 5.909, "beta": 116.39}, "sites": [["Cu", "4c", 0.1195, 0, 0.8569], ["Al", "4c", 0.1204, 0.474, 0.3827], ["Te", "2a", 0, 0.7421, 0], ["Te", "4c", 0.2498, 0.7359, 0.7594], ["Se", "2b", 0, 0.236, 0.5]], "relaxed_in": "r²SCAN+rVV10", "starting_structure": "a calculated one from the Open Quantum Materials Database"}, "ground_state": {"method": "r²SCAN+rVV10", "program": "dft", "energy_above_hull_meV_per_atom": 13, "band_gap_eV": 1.41, "band_gap_with_spin_orbit_eV": 1.31, "magnetic_order": "none"}, "notes_on_the_results": {"notes": ["With 2% less and more volume (steps of 0.02 in ln V), and the shape and atoms relaxed, the pressure changes by +1.30 and −1.18 GPa, which is a bulk modulus of 62.1 GPa. Each 1% of volume changes a by 0.32%, b by 0.35% and c by 0.33%, and the angles too.", "The r²SCAN+rVV10 gap changes by +39 meV when squeezed and by −56 meV when stretched. Those make no single slope. The squeezed side alone gives a dE/d ln V of −1.96 eV and the stretched side −2.80, and neither counts as a result.", "The least direct gap changes by +39 meV when squeezed and by −56 meV when stretched. Those make no single slope. The squeezed side alone gives a dE/d ln V of −1.96 eV and the stretched side −2.80, and neither counts as a result."]}, "run_times": {"this_property": ["r²SCAN+rVV10 relaxation in a fixed cell, 7 runs (8 atoms, 200 k-points): from 7 s (1 step) to 32 s (4 steps) on 16 vCPUs (AMD EPYC), summing to 2.4 min.", "r²SCAN+rVV10 single point with band energies, 3 runs (8 atoms, 48 k-points, bands at 48 k-points): 17 to 18 s each on 4 vCPUs (AMD EPYC), summing to 53 s.", "Together these used 41 vCPU-minutes."]}}